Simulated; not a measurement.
{"subject": "A step of wet etching: the In–As bond of InCl₂(H₂O)–AsH₂, attacked in water by OH⁻, with 3 further water molecules", "context": "The cluster is a free molecule that stands for one site of InAs, with no lattice to hold it. A metal starts with at most four neighbours here, fewer than it has in many solids, and so may react far more easily than its film. Its levels include its uptake of water, which is taken to be fast, so they aren't like for like with a nonmetal's. It can take up only the case's own few waters, which it shares with any second metal, so it may still have too few. The etchant is met in TMAH, KOH and ammonia baths. Clusters and etchants are crossed systematically, so this needn't be a workable etch, and one step's rate isn't a film's etch rate.", "cluster_smiles": "[OH2]->[In:1]([Cl])([Cl])[AsH2:2]", "etchant_smiles": "[OH-:3]", "numbered_atoms": "1 is the centre, 2 leaves it, and 3 or an atom like it attacks. Protons on N, O, S and halogens are free to move, so the names are of the starting forms.", "total_charge": -1, "method": {"search": "A learned potential (OrbMol-v2), with a correction for the solvent that we fitted to DFT, searched at random for the complexes, intermediates and saddles, with protons passing directly or by way of the other molecules. It kept only paths on which the named etchant breaks the named bond, though a water may bind the centre too, and which leave the cluster's other bonds whole. So an attack by another of the molecules, on another bond or on a capping group may be faster. Most of that search ran on a quicker network that we taught to copy the potential, which then refined the lowest. A second search tried more of the waters on each metal, and other ways of sharing them and their protons, at the minima and saddles of the likelier paths, and a third did so again at those that then seemed to decide the barrier. DFT converged those that seemed clearly lower, and ωB97M-V chose among them. B3LYP-D4 binds each of a metal's ligands about 10 kJ/mol more weakly than ωB97M-V. That, and its liking for H₃O⁺, were then allowed for in choosing those forms, the paths and the side wells. All structures are closed shells, so no path by way of radicals, or of the solid's own electrons and holes, was searched.", "structures_and_vibrations": "B3LYP-D4 in PySCF, in a C-PCM continuum of water with SMD's radii (but at least 2 Å for metals), then converged the lowest candidates, followed each saddle downhill to both its ends by relaxations in short steps, and gave the vibrations, by differences of its forces. Its basis is def2-SVP on H to F, and def2-TZVP on heavier atoms without the main groups' f functions, with diffuse functions on N, chalcogens and halogens. Every structure, vibration and energy here is from DFT or beyond. ", "energies": "Final energies are single points by PySCF, in the def2-TZVPD basis with density fitting, in SMD's continuum of water at 25 °C, with SMD18's radii for Br and I and at least 2 Å for each metal. Elements past Kr have def2's scalar-relativistic core potentials, and there is no other relativity, no spin–orbit coupling and no counterpoise correction. The second continuum is C-PCM, with 1.2 times the van der Waals radii (1.32 Å for H, and at least 2.4 Å for metals) and no surface tensions. The values in a vacuum are on the same structures. There most ions with two or more negative charges don't bind their last electrons, which only the basis holds in. CCSD(T) is a composite estimate of its basis limit in a vacuum, with ωB97M-V's solvation energy added: Hartree–Fock in quadruple zeta, MP2's correlation extrapolated from triple and quadruple zeta (both by PySCF), and Psi4's DLPNO-CCSD(T) less its local MP2 in triple zeta, with its normal cut-offs, but for a tight one on pairs and looser ones on triples. The bases are jun-cc-pV(n+d)Z for H, B to F and Al to Cl, cc-pwCVnZ for the d block, and aug-cc-pwCVnZ less its highest diffuse shell for the heavier p block, with core potentials from Cu on. The d block's outer cores and the heavier p block's d shells are correlated, and other cores are frozen. On 14 small reactions of ours, the local approximation was 0.014 eV (0.6% of their mean size) from canonical CCSD(T) on average, and at most 0.04 eV (3%), and bound every complex a little too weakly.", "charges_and_bond_orders": "Charges, Wiberg's bond orders (both in intrinsic atomic orbitals) and frontier levels are ωB97M-V's in SMD. Atoms are numbered by their lines in that point's own structure, and angles are in degrees.", "free_energies": "A free energy adds to each method's energy the zero-point and thermal terms of a rigid rotor and harmonic oscillator, with Grimme's free-rotor entropy for soft modes, at 1 mol/L. Each state is the lowest arrangement that was found for it, with no symmetry number or entropy of conformers, so values are for one bond. Changes of conformer and of hydrogen bonds, the moves of protons away from an intermediate's centre or within the reactants' and products' complexes, and a metal's uptake of water are all taken to be fast.", "barriers_and_rates": "The barrier is the largest rise in free energy along the path, from the separate reactants, their complex, or any intermediate that is reached before that rise's top. B3LYP-D4, with estimated thermal terms, judges which minima off the path are so reached. But where such a minimum seemed deep enough to raise the barrier, and its way in lay within about 30 kJ/mol of that top, ωB97M-V at 25 °C settles it for all methods. Every method's barrier is along the path that is lowest by ωB97M-V, which needn't be its own lowest. Rates are Eyring's, with no tunnelling or recrossing. The continuum is that of pure water at 25 °C at every temperature, which is a rough stand-in for a hot or concentrated bath, and its own entropy is counted in the energy. Bringing molecules together costs a gas's entropy here, so a barrier from the separate reactants probably grows too fast with temperature, by roughly 15 kJ/mol in 100 K, and these rates give no reliable activation energy."}, "known_errors": "These calculations missed their check against measurements, in every method. On 31 measured rates of molecules in water, ωB97M-V's barriers are 13 kJ/mol (17%) off on average, which is over a hundredfold in rate. It orders 49 of 53 clearly different pairs of molecules' rates rightly, but its differences are about as far off as the measured ones are large. Against 19 etch rates of Si, Ge and their compounds, each taken as one site's barrier, it's 27 kJ/mol (30%) off, and orders only 16 of 21 clear pairs rightly, so it doesn't predict selectivities. Its 22 activation energies are 30 kJ/mol (51%) too low on average. No molecule tested an oxidation, fluoride's attack on Si, or any bond of Si or Ge but Si–O, and nothing tested HfO₂, ZrO₂, a low-k film or any III–V compound but AlN. For metals, ωB97M-V's barriers are 15 kJ/mol (29%) too low on average for eight exchanges on dissolved Al and Ga. Against nine etch rates of metals' oxides they are 44 (54%) too low, and order only 8 of 14 clear pairs rightly. Water's own path also runs in such a bath, so a barrier above water's doesn't mean that this etchant slows the step. In our own tests, three new searches in place of the one, with an earlier and less thorough way of following them up, moved 102 barriers by 4 kJ/mol (6%) on average, 13 of them by over 10, and by at most 26. Converging and vibrating the structures again in a triple-zeta basis on every atom moved 21 smaller cases' barriers by 1.2 kJ/mol (1.4%) on average, and by at most 4. The forces leave out the grid's response. Adding it, on a finer grid, moved 34 structures' free energies by 0.3 kJ/mol on average (0.4% of a typical barrier), and by at most 3.", "separate_reactants": {"about": "The zero of every level is the cluster alone at 1 mol/L, and the etchant together with its waters at 1 mol/L, each in the continuum. Its metal has taken up no more water there, so the other levels include any that it then binds.", "cluster": {"centre": "In2", "centre's_charge": 1.06, "centre's_neighbours": [{"atoms": "In2–As5", "group": "AsH₂, which leaves", "length_ang": 2.589, "bond_order": 0.97, "charge": -0.1}, {"atoms": "In2–O1", "group": "OH₂", "length_ang": 2.302, "bond_order": 0.25, "charge": -0.72, "hydrogen_bonds_accepted": 0, "angle_from_the_leaving_atom": 106}, {"atoms": "In2–Cl3", "group": "Cl", "length_ang": 2.446, "bond_order": 0.67, "charge": -0.55, "hydrogen_bonds_accepted": 0, "angle_from_the_leaving_atom": 126}, {"atoms": "In2–Cl4", "group": "Cl", "length_ang": 2.449, "bond_order": 0.67, "charge": -0.55, "hydrogen_bonds_accepted": 0, "angle_from_the_leaving_atom": 123}], "highest_filled_eV": -9.009, "lowest_empty_eV": 0.092}, "etchant_with_its_waters": {"molecules": "OH⁻ + 3 H₂O", "highest_filled_eV": -9.85}}, "mechanism": "hydrolysis, in which the metal's uptake of water isn't counted as a step of its own", "lowest_path_found": [{"point": "the reactants' complex", "molecules": "AsInH₃OCl₂⁻ + 4 H₂O", "free_energy_at_25_C_kJ_per_mol": {"ωB97M-V": -41.2, "PBE0-D3(BJ)": -41.1, "r²SCAN-D4": -41.5, "LC-ωPBE-D3(BJ)": -40.7, "ωB97M-V in C-PCM": -59.4}, "energy_without_thermal_terms_by_ωB97M-V_kJ_per_mol": -114.3, "centre": "In2", "centre's_charge": 1.03, "centre's_neighbours": [{"atoms": "In2–As5", "group": "AsH₂, which leaves", "length_ang": 2.593, "bond_order": 0.93, "charge": -0.16}, {"atoms": "In2–Cl3", "group": "Cl", "length_ang": 2.473, "bond_order": 0.65, "charge": -0.56, "hydrogen_bonds_accepted": 0, "angle_from_the_leaving_atom": 121}, {"atoms": "In2–Cl4", "group": "Cl", "length_ang": 2.499, "bond_order": 0.6, "charge": -0.56, "hydrogen_bonds_accepted": 1, "angle_from_the_leaving_atom": 115}, {"atoms": "In2–O6", "group": "OH", "length_ang": 2.114, "bond_order": 0.45, "charge": -0.91, "hydrogen_bonds_accepted": 2, "angle_from_the_leaving_atom": 114}]}, {"point": "saddle 1", "what": "Between the two ends of its descents, H18 moves from O8 to As5, H19 moves from O9 to O8 and H20 moves from O6 to O9.", "unstable_mode_per_cm": "1050i", "that_mode_mostly_changes": ["O8–H18", "As5–H18"], "free_energy_at_25_C_kJ_per_mol": {"ωB97M-V": 73.6, "PBE0-D3(BJ)": 69.9, "r²SCAN-D4": 58.3, "LC-ωPBE-D3(BJ)": 62.4, "ωB97M-V in C-PCM": 57.6}, "energy_without_thermal_terms_by_ωB97M-V_kJ_per_mol": 9.5, "centre": "In2", "centre's_charge": 1.17, "centre's_neighbours": [{"atoms": "In2–As5", "group": "AsH₃, which leaves", "length_ang": 2.619, "bond_order": 0.7, "charge": 0.04}, {"atoms": "In2–Cl3", "group": "Cl", "length_ang": 2.799, "bond_order": 0.35, "charge": -0.67, "hydrogen_bonds_accepted": 1, "angle_from_the_leaving_atom": 88}, {"atoms": "In2–Cl4", "group": "Cl", "length_ang": 2.549, "bond_order": 0.55, "charge": -0.63, "hydrogen_bonds_accepted": 0, "angle_from_the_leaving_atom": 100}, {"atoms": "In2–O6", "group": "OH", "length_ang": 2.117, "bond_order": 0.46, "charge": -0.96, "hydrogen_bonds_accepted": 1, "angle_from_the_leaving_atom": 112}, {"atoms": "In2–O7", "group": "OH", "length_ang": 2.086, "bond_order": 0.55, "charge": -1.01, "hydrogen_bonds_accepted": 0, "angle_from_the_leaving_atom": 129}], "other_changing_bonds": [{"atoms": "As5–H18", "length_ang": 1.695, "bond_order": 0.63}, {"atoms": "O8–H18", "length_ang": 1.352, "bond_order": 0.3}]}, {"point": "intermediate 1", "what": "an intermediate with the bond whole, and no new group other than water on the metal", "molecules": "AsInH₅O₂Cl₂⁻ + 3 H₂O", "free_energy_at_25_C_kJ_per_mol": {"ωB97M-V": 7.6, "PBE0-D3(BJ)": 19.5, "r²SCAN-D4": 8.7, "LC-ωPBE-D3(BJ)": -2.3, "ωB97M-V in C-PCM": 1.8}, "energy_without_thermal_terms_by_ωB97M-V_kJ_per_mol": -55.3, "centre": "In2", "centre's_charge": 1.22, "centre's_neighbours": [{"atoms": "In2–As5", "group": "AsH₃, which leaves", "length_ang": 2.862, "bond_order": 0.41, "charge": 0.25}, {"atoms": "In2–O1", "group": "OH", "length_ang": 2.095, "bond_order": 0.5, "charge": -0.95, "hydrogen_bonds_accepted": 1, "angle_from_the_leaving_atom": 84}, {"atoms": "In2–Cl3", "group": "Cl", "length_ang": 2.526, "bond_order": 0.59, "charge": -0.6, "hydrogen_bonds_accepted": 0, "angle_from_the_leaving_atom": 173}, {"atoms": "In2–Cl4", "group": "Cl", "length_ang": 2.457, "bond_order": 0.65, "charge": -0.55, "hydrogen_bonds_accepted": 0, "angle_from_the_leaving_atom": 90}, {"atoms": "In2–O7", "group": "OH", "length_ang": 2.103, "bond_order": 0.46, "charge": -0.91, "hydrogen_bonds_accepted": 2, "angle_from_the_leaving_atom": 84}]}, {"point": "saddle 2", "what": "Between the two ends of its descents, In2–As5 breaks.", "unstable_mode_per_cm": "45i", "that_mode_mostly_changes": ["In2–As5"], "free_energy_at_25_C_kJ_per_mol": {"ωB97M-V": 4.5, "PBE0-D3(BJ)": 25.1, "r²SCAN-D4": 4.5, "LC-ωPBE-D3(BJ)": 4.7, "ωB97M-V in C-PCM": -22.0}, "energy_without_thermal_terms_by_ωB97M-V_kJ_per_mol": -60.7, "note": "By ωB97M-V, with the thermal terms, it lies under a neighbouring minimum, and so is no barrier from that side.", "centre": "In2", "centre's_charge": 1.28, "centre's_neighbours": [{"atoms": "In2–As5", "group": "AsH₃, which leaves", "length_ang": 3.714, "bond_order": 0.1, "charge": 0.13}, {"atoms": "In2–O1", "group": "OH", "length_ang": 2.096, "bond_order": 0.49, "charge": -0.95, "hydrogen_bonds_accepted": 1, "angle_from_the_leaving_atom": 75}, {"atoms": "In2–Cl3", "group": "Cl", "length_ang": 2.457, "bond_order": 0.65, "charge": -0.57, "hydrogen_bonds_accepted": 0, "angle_from_the_leaving_atom": 174}, {"atoms": "In2–Cl4", "group": "Cl", "length_ang": 2.53, "bond_order": 0.58, "charge": -0.61, "hydrogen_bonds_accepted": 0, "angle_from_the_leaving_atom": 83}, {"atoms": "In2–O6", "group": "OH₂", "length_ang": 2.327, "bond_order": 0.25, "charge": -0.76, "hydrogen_bonds_accepted": 0, "angle_from_the_leaving_atom": 81}, {"atoms": "In2–O7", "group": "OH", "length_ang": 2.096, "bond_order": 0.49, "charge": -0.94, "hydrogen_bonds_accepted": 1, "angle_from_the_leaving_atom": 75}]}, {"point": "the products' complex", "molecules": "InH₄O₃Cl₂⁻ + AsH₃ + 2 H₂O", "free_energy_at_25_C_kJ_per_mol": {"ωB97M-V": 1.1, "PBE0-D3(BJ)": 19.6, "r²SCAN-D4": 1.4, "LC-ωPBE-D3(BJ)": 1.6, "ωB97M-V in C-PCM": -25.0}, "energy_without_thermal_terms_by_ωB97M-V_kJ_per_mol": -60.9, "centre": "In2", "centre's_charge": 1.31, "centre's_neighbours": [{"atoms": "In2–As5", "group": "AsH₃, which leaves", "length_ang": 4.549, "bond_order": 0, "charge": 0.12}, {"atoms": "In2–O1", "group": "OH₂", "length_ang": 2.348, "bond_order": 0.23, "charge": -0.74, "hydrogen_bonds_accepted": 0}, {"atoms": "In2–Cl3", "group": "Cl", "length_ang": 2.524, "bond_order": 0.59, "charge": -0.6, "hydrogen_bonds_accepted": 0}, {"atoms": "In2–Cl4", "group": "Cl", "length_ang": 2.442, "bond_order": 0.67, "charge": -0.55, "hydrogen_bonds_accepted": 0}, {"atoms": "In2–O6", "group": "OH", "length_ang": 2.09, "bond_order": 0.49, "charge": -0.95, "hydrogen_bonds_accepted": 1}, {"atoms": "In2–O7", "group": "OH", "length_ang": 2.09, "bond_order": 0.51, "charge": -0.97, "hydrogen_bonds_accepted": 1}], "imaginary_modes_counted_as_real_per_cm": ["8i"]}], "barrier": {"at_25_C_kJ_per_mol": {"ωB97M-V": 114.9, "PBE0-D3(BJ)": 110.9, "r²SCAN-D4": 99.7, "LC-ωPBE-D3(BJ)": 103.1, "ωB97M-V in C-PCM": 116.9}, "range_over_the_methods_kJ_per_mol": 17.2, "that_range_as_percent_of_ωB97M-V's_barrier": 15, "by_ωB97M-V_it_runs": "from the reactants' complex to saddle 1", "its_parts_by_ωB97M-V_kJ_per_mol": {"energy_in_a_vacuum": 180.5, "the_continuum": -56.7, "zero_point_energy": -13.4, "thermal_enthalpy": -3.3, "minus_T_times_entropy": 7.8}, "the_same_rise_by_the_structures'_B3LYP-D4_kJ_per_mol": 117.0}, "rates": [{"celsius": 25, "barrier_by_ωB97M-V_kJ_per_mol": 114.9, "log10_of_the_rate_per_second_with_1_mol_per_L_of_etchant": {"ωB97M-V": -7.3, "PBE0-D3(BJ)": -6.6, "r²SCAN-D4": -4.7, "LC-ωPBE-D3(BJ)": -5.3, "ωB97M-V in C-PCM": -7.7}}, {"celsius": 80, "barrier_by_ωB97M-V_kJ_per_mol": 115.8, "log10_of_the_rate_per_second_with_1_mol_per_L_of_etchant": {"ωB97M-V": -4.3, "PBE0-D3(BJ)": -3.7, "r²SCAN-D4": -2.0, "LC-ωPBE-D3(BJ)": -2.5, "ωB97M-V in C-PCM": -4.6}}], "net_reaction": {"about": "That bond's reaction with the neutral reagent, between separate molecules in the continuum with no explicit water, each at 1 mol/L but for water, which is pure. Against eight measured equilibria, ωB97M-V's net reactions are 28 kJ/mol (109%) too favourable for the four in which HF replaces a borate's OH, and 6 (47%) off on average for the rest.", "smiles": "O + [OH2]->[In]([Cl])([Cl])[AsH2] >> [AsH3] + [OH][In](<-[OH2])([Cl])[Cl]", "free_energy_at_25_C_kJ_per_mol": {"ωB97M-V": 50.2, "PBE0-D3(BJ)": 61.7, "r²SCAN-D4": 51.1, "LC-ωPBE-D3(BJ)": 44.6, "CCSD(T)": 49.0, "ωB97M-V in C-PCM": 50.7}, "energy_without_thermal_terms_by_ωB97M-V_kJ_per_mol": 70.6}, "other_saddles_or_held_points": {"about": "These are the structures' own B3LYP-D4 energies, with no thermal terms, above the reactants' complex. None is on the paths above.", "list": [{"between": ["the reactants' complex", "an intermediate with the bond broken, and no new group other than water on the metal"], "is_a_saddle": false, "energy_kJ_per_mol": 144.5, "changing_bonds_ang": ["In–As 4.21"]}, {"between": ["the products' complex", "an intermediate with the bond broken, and no new group other than water on the metal"], "is_a_saddle": true, "energy_kJ_per_mol": 147.0, "changing_bonds_ang": ["O–H 1.22", "As–H 1.85"]}]}, "starts_in_the_search": 9444, "series": ["InCl₂(H₂O) bound to an element of group V, in which what changes is the group that leaves", "InCl₂(H₂O)–AsH₂ with each etchant"], "structures_ang": {"the separate cluster": ["O -0.524 0.337 1.887", "In -0.315 -0.318 -0.310", "Cl -2.644 0.246 -0.800", "Cl -0.391 -2.733 0.087", "As 1.775 0.906 -1.223", "H 0.308 0.276 2.389", "H -1.181 -0.153 2.412", "H 0.927 1.670 -2.238", "H 2.046 -0.232 -2.205"], "the reactants' complex": ["O -2.688 0.347 -0.556", "In 1.492 -0.800 0.701", "Cl 2.581 -1.318 2.860", "Cl 3.467 -0.352 -0.763", "As -0.286 -2.388 -0.320", "O 0.772 1.155 1.056", "O -0.419 1.895 -1.260", "O 1.140 0.425 -3.004", "O -1.707 0.763 1.980", "H -2.405 0.438 0.389", "H -2.376 -0.536 -0.812", "H 0.764 -3.429 -0.700", "H -0.561 -3.052 1.028", "H 1.401 1.706 1.547", "H -1.263 1.408 -1.132", "H 0.070 1.721 -0.413", "H 1.893 0.171 -2.441", "H 0.561 0.952 -2.401", "H -1.678 -0.040 2.520", "H -0.757 0.934 1.720"], "saddle 1": ["O -2.071 -0.812 1.872", "In 0.880 1.604 -0.789", "Cl -1.091 2.100 1.136", "Cl 2.471 1.313 -2.759", "As 1.886 -0.167 0.857", "O -0.744 0.816 -1.895", "O 1.108 3.678 -0.789", "O -0.178 -2.373 0.754", "O -0.490 -1.812 -1.831", "H -1.767 0.105 1.674", "H -2.105 -0.859 2.840", "H 3.302 -0.496 0.466", "H 2.112 0.477 2.198", "H -1.542 1.017 -1.380", "H 0.521 4.020 -0.097", "H -1.262 -2.191 -2.276", "H -0.911 -1.868 1.205", "H 0.845 -1.502 0.916", "H -0.349 -2.242 -0.227", "H -0.616 -0.810 -1.875"], "intermediate 1": ["O 0.337 1.116 -2.181", "In -1.204 0.585 -0.866", "Cl -2.695 -0.246 -2.728", "Cl -2.657 2.411 -0.098", "As 0.689 1.264 1.170", "O 2.507 -0.251 -1.461", "O -1.333 -1.236 0.179", "O 1.148 -2.371 -0.183", "O -1.834 -0.784 2.794", "H 0.180 1.882 2.450", "H 0.061 0.907 -3.088", "H 1.767 2.272 0.849", "H 1.555 0.185 1.770", "H 2.930 0.295 -0.781", "H 1.651 -1.644 -0.613", "H -2.012 -1.793 -0.231", "H 0.247 -1.988 -0.039", "H 1.711 0.283 -1.754", "H -1.394 0.059 2.983", "H -1.652 -0.946 1.828"], "saddle 2": ["O -1.120 -1.754 1.138", "In 0.707 -0.750 1.357", "Cl 1.118 -0.675 3.778", "Cl 2.020 -2.779 0.612", "As -0.101 -0.541 -2.262", "O -0.659 1.135 1.404", "O 2.124 0.562 0.544", "O 0.863 2.733 -0.202", "O -2.835 -0.013 0.169", "H -0.478 -2.010 -2.423", "H -0.960 -2.606 0.706", "H -0.746 -0.145 -3.588", "H 1.274 -0.736 -2.893", "H -1.511 0.906 0.956", "H 1.272 3.495 0.235", "H 1.468 1.954 -0.005", "H 2.713 0.071 -0.049", "H -0.241 1.843 0.851", "H -2.257 -0.785 0.450", "H -2.651 0.096 -0.777"], "the products' complex": ["O -0.851 -1.415 -0.105", "In 1.415 -1.063 0.402", "Cl 3.886 -0.642 0.698", "Cl 1.087 -2.547 2.313", "As -2.418 0.593 2.208", "O 0.839 0.923 0.702", "O 1.600 -1.851 -1.525", "O -0.485 -0.544 -2.674", "O -0.073 1.968 -1.567", "H -0.970 -1.078 -1.029", "H -1.429 -0.870 0.469", "H -3.754 0.656 2.936", "H -1.597 0.649 3.489", "H 1.595 1.427 1.039", "H 2.521 -1.772 -1.815", "H -2.351 2.096 1.977", "H -0.336 0.391 -2.398", "H 0.364 -1.001 -2.438", "H 0.652 2.462 -1.977", "H 0.304 1.616 -0.706"]}, "run_times": ["search by a learned potential (OrbMol-v2) plus a model of solvation, 5 runs (11 to 20 atoms): 147 to 1,487 s each on 16 vCPUs (AMD EPYC, Intel Xeon).", "convergence of saddles, with the descents to their ends, by B3LYP-D4 in C-PCM water, in PySCF, 6 runs (20 atoms): 526 to 984 s each on 8 vCPUs (AMD EPYC).", "relaxation of the lowest candidates by B3LYP-D4 in C-PCM water, in PySCF, 4 runs (20 atoms): 302 to 533 s each on 8 vCPUs (AMD EPYC, Intel Xeon).", "vibrations by B3LYP-D4 in C-PCM water, in PySCF, 6 runs (20 atoms): 549 to 776 s each on 16 vCPUs (AMD EPYC, Intel Xeon).", "def2-TZVPD single points in PySCF, in four functionals in SMD water, and in ωB97M-V also in C-PCM and a vacuum, 14 runs (3 to 20 atoms): 18 to 898 s each on 4 vCPUs (AMD EPYC, Intel Xeon).", "search by a learned potential (OrbMol-v2) plus a model of solvation, 4 runs (3 to 9 atoms): 10 to 188 s each on 4 vCPUs (AMD EPYC).", "relaxation of the lowest candidates by B3LYP-D4 in C-PCM water, in PySCF, 5 runs (3 to 11 atoms): 17 to 174 s each on 4 vCPUs (AMD EPYC, Intel Xeon).", "vibrations by B3LYP-D4 in C-PCM water, in PySCF, 5 runs (3 to 11 atoms): 7 to 259 s each on 4 vCPUs (AMD EPYC)."]}